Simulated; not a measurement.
{"formula": "Ba2PdO4", "space_group": "I4/mmm", "property": "magnetic moments under pressure", "method": {"name": "r²SCAN, from cells of slightly less and more volume with the shape and atoms relaxed, at 0 K", "program": "dft", "known_error": "In our tests of r²SCAN on three strongly magnetic metals, the net moment's fall with pressure was within 12% of the measured one in two of them, but three times too small in YFe₂, and in 29 crystals whose d ln m/d ln V was 1 or more, another meta-GGA found no magnetic order in half, and typically differed by a factor of two in the rest."}, "notes": ["The remaining notes are on the crystal's structure and ground state.", "Without a U, r²SCAN can turn an insulating oxide or halide with moments into a metal.", "r²SCAN can give a metal moments that are too large, or that the real one lacks, and can choose the wrong order."], "caution": "The crystal's structure or ground state is in some doubt; see the notes after the results.", "values": {"log_moment_slope_with_log_volume": null, "hydrostatic_bulk_modulus_GPa": 107}, "structure": {"cell": {"a": 4.07, "c": 13.164}, "sites": [["Ba", "4e", 0, 0, 0.3573], ["Pd", "2a", 0, 0, 0], ["O", "4c", 0, 0.5, 0], ["O", "4e", 0, 0, 0.1544]], "relaxed_in": "r²SCAN", "starting_structure": "a calculated one from the Alexandria database"}, "ground_state": {"method": "r²SCAN", "program": "dft", "energy_above_hull_meV_per_atom": 46, "magnetic_order": "ferromagnetic", "kind_of_order_is_decided_in_this_method": false}, "notes_on_the_results": {"notes": ["With 2% less and more volume (steps of 0.02 in ln V), and the shape and atoms relaxed, in the same magnetic order, the pressure changes by +2.27 and −2.01 GPa, which is a bulk modulus of 107 GPa. Each 1% of volume changes a by 0.31% and c by 0.38%.", "The moments are too weak for a slope, at 0.000 μB per atom. From the squeezed cell to the stretched one, the integral of the spin density's size is 0.000, 0.000 and 0.000 μB per atom.", "The remaining notes are on the crystal's structure and ground state.", "The magnetic order is undecided, since the lowest states are too close to rank with confidence."]}, "run_times": {"this_property": ["r²SCAN relaxation in a fixed cell, 10 runs (7 atoms, 800 k-points, spin-polarised): from 10 s (1 step) to 64 s (4 steps) on 16 vCPUs (Intel Xeon), summing to 3.9 min."]}}